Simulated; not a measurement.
{"formula": "Rh7Te", "space_group": "Fm-3m", "property": "orbital make-up of the electronic states", "method": {"name": "r²SCAN, with Löwdin's projections of the states", "program": "our DFT code", "known_error": "In our tests on 61 crystals, our DFT code and VASP agreed within 0.05 eV on a centre and 1 point on a share nine times in ten, but another choice of orbitals often changes a share by 10 to 60% of itself, and typically moves a centre by 0.1 eV, or by 0.3 for an early metal's d and 0.7 for a metal's p."}, "notes": ["Our DFT code projects the states on free atoms' orbitals, made orthogonal by Löwdin's method, and our own script averages over energy, so counts and shares are approximate.", "A shell's centre is the mean energy of the middle 80% of its filled states, over all its element's atoms, and its marks are the means around their 10% and 90% points. Its count includes its share of the bonds, so a formally empty shell has one too.", "Energies are from the Fermi level, and states are counted down to −12 eV, or −17 for Te 5s and Te 5p. A shell may have gaps between its marks, so its centre is a mean and needn't be a level. Weight in a distant band can pull a mark far out, and the centre too.", "Densities of states are of both spins, and are converged to about 5%, except beside narrow peaks and in dips. Those at the Fermi level are averaged over about 0.1 eV, so beside a steep edge they take in its tail.", "The rest of the states lies in shells that aren't named, such as most elements' outer s, or in no orbital, as between the atoms. Most metals' empty p shells aren't projected on, so their neighbours' counts and shares take in part of that weight.", "These states are calculated without spin–orbit coupling, which would split Te 5p."], "structure": {"cell": {"a": 7.734}, "sites": [["Rh", "4a", 0, 0, 0], ["Rh", "24d", 0, 0.25, 0.25], ["Te", "4b", 0.5, 0.5, 0.5]], "relaxed_in": "r²SCAN", "starting_structure": "a calculated one from the Alexandria database"}, "values": {"filled_shells": {"Rh 4d": {"electrons_per_atom": 8.2, "centre_eV": -2.91, "lower_mark_eV": -5.3, "upper_mark_eV": -0.7}, "Te 5s": {"electrons_per_atom": 1.7, "centre_eV": -13.23, "lower_mark_eV": -14.3, "upper_mark_eV": -3.5}, "Te 5p": {"electrons_per_atom": 3.5, "centre_eV": -6.58, "lower_mark_eV": -7.8, "upper_mark_eV": -3.8}}, "states_at_the_fermi_level_per_eV_per_atom": 0.94, "mean_states_per_eV_per_atom_in_ranges_from_the_fermi_level": {"−1.5 to 0 eV": 1.19, "−0.3 to 0 eV": 1.02, "0 to 0.3 eV": 0.97, "0 to 1.5 eV": 0.88}, "shares_at_the_fermi_level_percent": {"Rh 4d": 93, "Te 5p": 1, "Te 5s": 1, "the rest": 6}, "states_at_the_fermi_level_per_eV_per_atom_of_its_element": {"Rh 4d": 1.0, "Te 5s": 0.049, "Te 5p": 0.081}}, "ground_state": {"method": "r²SCAN", "program": "our DFT code", "energy_above_hull_meV_per_atom": 87, "magnetic_order": "none"}, "notes_on_the_results": {"notes": ["Within 1.5 eV of the Fermi level the density of states, per eV and atom and averaged over about 0.1 eV, is highest (1.63) at the lower end of that range. Within 1.5 eV of the Fermi level it is lowest (0.35) at the upper end of that range."]}, "run_times": {"this_property": ["Our DFT code, r²SCAN single point with density of states (8 atoms, 8×8×8 k-mesh, 15×15×15 k-mesh for the density of states): 19 s on 4 vCPUs (AMD EPYC)."]}}